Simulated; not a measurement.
{"formula": "MgTiF6", "space_group": "Fm-3m", "property": "elastic stiffness", "method": {"name": "r²SCAN, from the stresses under strains of about 1% with the atoms relaxed, at 0 K", "program": "dft", "known_error": "In our tests of r²SCAN on semiconductors and insulators without moments, the bulk modulus was typically 6% from the measured one (167 crystals), and the shear modulus 4%, mostly too high (57)."}, "notes": ["The constants are the independent ones, in Voigt's notation.", "The first three moduli are a polycrystal's, as Hill's means of Reuss's and Voigt's bounds, and they give the sound speeds and the Debye temperature. The hydrostatic bulk modulus is a single crystal's, in the limit of zero pressure. The minimum conductivity is Cahill's estimate of what vibrations alone would carry in the same solid fully disordered, at high temperature, and isn't the crystal's.", "An elastically stable crystal can still have unstable vibrations.", "The remaining notes are on the crystal's structure and ground state.", "The gap of a halide in r²SCAN is typically 25 to 35% too narrow, by our tests."], "caution": "Some of these results are doubtful; see the notes after them.", "values": {"bulk_modulus_GPa": 85.8, "shear_modulus_GPa": 44.4, "young_modulus_GPa": 114, "poisson_ratio": 0.28, "elastically_stable": true, "elastic_constants_GPa": {"C11": 212, "C12": 22.7, "C44": 25.3}, "density_g_per_cm3": 2.72, "hydrostatic_bulk_modulus_GPa": 85.8, "bulk_modulus_bounds_GPa": [85.8, 85.8], "shear_modulus_bounds_GPa": [35.8, 53.0], "universal_anisotropy_index": 2.4, "bulk_over_shear_modulus": 1.93, "young_moduli_along_x_y_z_GPa": [208, 208, 208], "linear_compressibilities_along_x_y_z_per_TPa": [3.89, 3.89, 3.89], "longitudinal_sound_speed_km_per_s": 7.3, "transverse_sound_speed_km_per_s": 4.04, "mean_sound_speed_km_per_s": 4.5, "debye_temperature_K": 553, "minimum_lattice_thermal_conductivity_W_per_m_K": 1.5}, "structure": {"cell": {"a": 7.688}, "sites": [["Mg", "4a", 0, 0, 0], ["Ti", "4b", 0.5, 0.5, 0.5], ["F", "24e", 0.2571, 0, 0]], "relaxed_in": "r²SCAN", "starting_structure": "a calculated one from the Alexandria database"}, "ground_state": {"method": "r²SCAN", "program": "dft", "energy_above_hull_meV_per_atom": 0, "magnetic_order": "none"}, "notes_on_the_results": {"notes": ["The crystal is so anisotropic that its polycrystal's shear modulus, and what follows from that, is only a rough guide."]}, "run_times": {"this_property": ["r²SCAN relaxation in a fixed cell for the elastic constants, 2 runs (8 atoms, 6×6×6 k-mesh): 13 s (3 steps) and 16 s (4 steps) on 4 vCPUs (AMD EPYC)."]}}